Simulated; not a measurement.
{"formula": "Lu2GeO5", "space_group": "Pnma", "property": "effective masses", "method": {"name": "r²SCAN without spin–orbit coupling or phonons, as the bare bands' conductivity masses, averaged over each edge's carriers at 300 K", "program": "The DFT code and BoltzTraP2 26.3.1", "known_error": "In our tests against HSE06 with spin–orbit coupling, r²SCAN's mean masses were 8% off for the electrons of 12 semiconductors and 13% off for the holes of nine, which were mostly too light."}, "notes": ["A carrier's mass is the harmonic mean over directions.", "The distance to the next band is the least at one k-point, among the states within 0.1 eV of the edge.", "r²SCAN puts lutetium's filled 4f level too high, so it may form the valence top here or mix into it, where a real crystal's doesn't.", "Values are capped at 50 mₑ. A heavier mass is only rough, and the interpolation's noise can make it far too light.", "Coordinates of k are in the reciprocal axes of the conventional cell.", "The remaining notes are on the crystal's structure and ground state.", "The gap in r²SCAN is typically 20 to 30% too narrow, by our tests."], "caution": "The crystal's structure or ground state is in some doubt; see the notes after the results.", "structure": {"cell": {"a": 10.075, "b": 3.62, "c": 10.929}, "sites": [["Lu", "4c", 0.1124, 0.25, 0.2208], ["Lu", "4c", 0.136, 0.25, 0.5545], ["Ge", "4c", 0.173, 0.25, 0.8793], ["O", "4c", 0.004, 0.25, 0.8471], ["O", "4c", 0.2242, 0.25, 0.038], ["O", "4c", 0.2544, 0.25, 0.7298], ["O", "4c", 0.2691, 0.25, 0.3815], ["O", "4c", 0.493, 0.25, 0.1061]], "relaxed_in": "r²SCAN", "starting_structure": "a calculated one from the Materials Project"}, "values": {"electron_mass_mₑ": 0.42, "electron_masses_by_direction_mₑ": {"along b": 0.41, "along c": 0.41, "along a": 0.44}, "electron_density_of_states_mass_mₑ": 0.41, "effective_density_of_conduction_states_at_300_K_per_cm3": 6.6e+18, "conduction_bottom_at": "Γ", "distance_to_the_next_conduction_band_eV": 0.69, "hole_mass_mₑ": 3.0, "hole_masses_by_direction_mₑ": {"along b": 1.7, "along c": 2.5, "along a": "over 50"}, "hole_density_of_states_mass_mₑ": 9.8, "effective_density_of_valence_states_at_300_K_per_cm3": 7.7e+20, "valence_top_at": "near k = (0, 0.38, 0)", "distance_to_the_next_valence_band_eV": 0.0}, "ground_state": {"method": "r²SCAN", "program": "dft", "energy_above_hull_meV_per_atom": 18, "magnetic_order": "none"}, "notes_on_the_results": {"notes": ["Holes, whose edge lies at a point near k = (0, 0.38, 0): 1.67 mₑ along b, 2.47 along c and 85 along a, with a harmonic mean of 2.96. Their density-of-states mass, with all bands and valleys, is 9.80 mₑ. At the edge's own wavevector, the next band lies 0.02 eV lower. Among the states within 0.1 eV of the edge, that vertical distance falls to zero.", "The remaining notes are on the crystal's structure and ground state.", "Another structure of this formula, one from the Materials Project in space group P2_1/c, lies 5 meV per atom below the crystal."]}, "run_times": {"this_property": ["r²SCAN single point with band energies, 6 runs (32 atoms, 32 k-points): from 16 s (bands at 36 k-points) to 1.9 min (bands at 320 k-points) on 16 vCPUs (AMD EPYC), summing to 6.1 min.", "r²SCAN single point with band energies (32 atoms, 32 k-points, bands at 1 k-point): 25 s on 4 vCPUs (AMD EPYC).", "BoltzTraP2, band interpolation and Boltzmann transport (32 atoms, 9 bands, 588 irreducible k-points): 15 s on 4 vCPUs (AMD EPYC).", "Together these used 1.7 vCPU-hours."]}}